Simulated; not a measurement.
{"formula": "C16H13BrO4", "space_group": "P-1", "property": "relaxed structure and formation energy", "method": {"name": "r²SCAN+rVV10", "program": "dft", "known_error": "On molecular and organic crystals with hydrogen in our tests, none with a Hubbard U, it put 14 formation energies 0.1 eV per atom below their measured enthalpies, and made volumes 5% too small, on average. Its competing phases and elements may have used any of our builds. Put on one zero, their energies agreed within 0.13 meV per atom in nine of ten, but about one magnetic run in fifty ended in another state."}, "notes": ["The hull is built from a list of measured and predicted phases of these elements, in the same method. Most of those were relaxed by a learned potential and then loosely by DFT, which in a few left the potential's cell as it was.", "The formation energy leaves out zero-point energy, which matters with so much hydrogen.", "The cohesive energy is relative to free atoms, and not to free molecules.", "An organic compound can lie far above the hull and still keep, since its bonds change only over high barriers.", "The groups are judged by their atoms' distances, and leave out bonds to metals.", "A label such as C1 counts that element's sites, in the structure's order.", "The formation energy is relative to graphite, H₂ molecules, O₂ molecules and solid Br₂.", "Our list of phases has no other structure of this formula, so none was compared.", "In a crystal of molecules, the gap in r²SCAN+rVV10 was typically 35 to 45% narrower than by G₀W₀ in our tests."], "values": {"formation_energy_eV_per_atom": -0.212, "energy_above_hull_meV_per_atom": 237, "cohesive_energy_eV_per_atom": 5.11, "band_gap_eV": 2.66, "gap_is_direct": false, "least_direct_gap_eV": 2.69, "density_g_per_cm3": 1.75, "volume_Å3_per_atom": 9.77, "magnetic_order": "none", "covalent_groups_of_non_metals_per_formula_unit": {"C16H13BrO4": 1}, "dimensions_of_bonding": 0, "is_polar": false, "nearest_neighbours_Å": {"C–H": 1.08, "C–O": 1.22, "C–C": 1.38, "C–Br": 1.9}, "neighbours": {"C1": "2 C at 1.39 Å (122° apart) and 1 Br at 1.90 Å", "C2, C3, C4, C5, C6, C7, C8 and C12": "1 H at 1.08 Å and 2 C at 1.38 to 1.40 Å (C–C–C 118 to 121°)", "C9 and C16": "1 O at 1.22 to 1.35 Å and 2 C at 1.40 to 1.52 Å", "C10 and C11": "3 C at 1.39 to 1.48 Å", "C13": "2 O at 1.22 and 1.35 Å and 1 C at 1.47 Å", "C14": "3 H at 1.09 Å and 1 O at 1.43 Å", "C15": "2 H at 1.09 Å (110° apart), 1 O at 1.42 Å and 1 C at 1.52 Å (O–C–C 111°)", "H1, H2, H3, H4, H5, H6, H7, H8, H9, H10, H11, H12 and H13": "1 C at 1.08 to 1.09 Å", "O1 and O2": "2 C at 1.35 to 1.43 Å (115 to 118° apart)", "O3 and O4": "1 C at 1.22 Å", "Br": "1 C at 1.90 Å"}, "lowest_mixture_of_other_formulas": [{"formula": "C", "share_of_atoms": 0.441}, {"formula": "(H3O)Br·3H2O", "space_group": "P2_1", "share_of_atoms": 0.412, "formation_energy_eV_per_atom": -0.999, "structure_is_from": "the Materials Project"}, {"formula": "CH4", "space_group": "I-43m", "share_of_atoms": 0.147, "formation_energy_eV_per_atom": -0.258, "structure_is_from": "the Materials Project"}], "energy_above_that_mixture_meV_per_atom": 237}, "structure": {"cell": {"a": 7.842, "b": 7.643, "c": 11.152, "alpha": 86.99, "beta": 84.32, "gamma": 89.9}, "sites": [["C", "2i", 0.0287, 0.1281, 0.3485], ["C", "2i", 0.0451, 0.2317, 0.4455], ["C", "2i", 0.0583, 0.7631, 0.0154], ["C", "2i", 0.0863, 0.5244, 0.1636], ["C", "2i", 0.083, 0.4565, 0.7924], ["C", "2i", 0.1028, 0.7126, 0.4887], ["C", "2i", 0.1112, 0.2185, 0.9396], ["C", "2i", 0.1307, 0.9222, 0.683], ["C", "2i", 0.1593, 0.6357, 0.0686], ["C", "2i", 0.1833, 0.3256, 0.8426], ["C", "2i", 0.2647, 0.7596, 0.5192], ["C", "2i", 0.2771, 0.8655, 0.6165], ["C", "2i", 0.3601, 0.2918, 0.7936], ["C", "2i", 0.4086, 0.7283, 0.9427], ["C", "2i", 0.4072, 0.6034, 0.3374], ["C", "2i", 0.4241, 0.7061, 0.4487], ["H", "2i", 0.0894, 0.6341, 0.4119], ["H", "2i", 0.1104, 0.8451, 0.9387], ["H", "2i", 0.1403, 1.0069, 0.7568], ["H", "2i", 0.1385, 0.5414, 0.7179], ["H", "2i", 0.1653, 0.4227, 0.2006], ["H", "2i", 0.1703, 0.2635, 0.4716], ["H", "2i", 0.1906, 0.121, 0.9807], ["H", "2i", 0.3258, 0.6741, 0.2775], ["H", "2i", 0.3516, 0.4748, 0.3643], ["H", "2i", 0.3526, 0.7165, 0.8575], ["H", "2i", 0.4025, 0.9048, 0.6387], ["H", "2i", 0.3994, 0.8634, 0.9702], ["H", "2i", 0.4582, 0.3124, 0.0677], ["O", "2i", 0.3266, 0.6105, 0.0345], ["O", "2i", 0.4294, 0.4285, 0.7237], ["O", "2i", 0.4373, 0.1564, 0.8124], ["O", "2i", 0.4346, 0.2577, 0.5229], ["Br", "2i", 0.2301, 0.0491, 0.259]], "relaxed_in": "r²SCAN+rVV10", "before_relaxation": {"source": "a measured one from the Crystallography Open Database", "space_group": "P-1", "cell": {"a": 7.97, "b": 7.985, "c": 11.318, "alpha": 86.54, "beta": 83.2, "gamma": 89.63}, "sites": [["C", "2i", 0.0345, 0.1337, 0.351], ["C", "2i", 0.0457, 0.231, 0.4461], ["C", "2i", 0.0604, 0.7614, 0.0195], ["C", "2i", 0.0823, 0.5308, 0.1627], ["C", "2i", 0.0832, 0.4478, 0.7919], ["C", "2i", 0.1023, 0.7176, 0.4888], ["C", "2i", 0.1057, 0.218, 0.9341], ["C", "2i", 0.1205, 0.9145, 0.6795], ["C", "2i", 0.1566, 0.6365, 0.0694], ["C", "2i", 0.1795, 0.3197, 0.8391], ["C", "2i", 0.2594, 0.7624, 0.5186], ["C", "2i", 0.2661, 0.8622, 0.6146], ["C", "2i", 0.355, 0.285, 0.7897], ["C", "2i", 0.4073, 0.7168, 0.9415], ["C", "2i", 0.4105, 0.6156, 0.3396], ["C", "2i", 0.4203, 0.711, 0.45], ["H", "2i", 0.0962, 0.6522, 0.4242], ["H", "2i", 0.1077, 0.8305, 0.9552], ["H", "2i", 0.1261, 0.9816, 0.7433], ["H", "2i", 0.1314, 0.5192, 0.7292], ["H", "2i", 0.1453, 0.4447, 0.1946], ["H", "2i", 0.1505, 0.2618, 0.4663], ["H", "2i", 0.1696, 0.1337, 0.9675], ["H", "2i", 0.3449, 0.6796, 0.2858], ["H", "2i", 0.3535, 0.5094, 0.3618], ["H", "2i", 0.3554, 0.71, 0.8696], ["H", "2i", 0.3705, 0.8939, 0.6351], ["H", "2i", 0.4003, 0.8299, 0.9659], ["H", "2i", 0.4762, 0.3157, 0.0727], ["O", "2i", 0.3218, 0.6071, 0.0331], ["O", "2i", 0.4247, 0.4147, 0.7197], ["O", "2i", 0.4293, 0.1564, 0.8089], ["O", "2i", 0.4439, 0.2566, 0.5198], ["Br", "2i", 0.2347, 0.0615, 0.2615]]}}, "measured": ["Measured at an unlisted temperature: a = 7.970 Å, b = 7.985 Å, c = 11.318 Å, α = 86.54°, β = 83.20° and γ = 89.63° (Fun et al., Acta Crystallographica E, 2011; COD 2230382). The relaxed volume is 7.0% smaller. In the measured cell, the relaxed fractional coordinates put every atom but H within 0.13 Å of its measured place, and every H within 0.30 Å. A measured place of H is often rough, above all where it was found with X-rays, which hardly see H and put it too near the atom that it is bonded to."], "notes_on_the_results": {"notes": ["DFT reaches this structure both by itself and after a learned potential has taken the relaxation's first steps. No distortion of lower symmetry was looked for, except any that an order of spins or orbitals brings, so the crystal may be unstable against one.", "Its volume ends 7% smaller than in the measured structure from which it began. The calculation leaves out thermal and zero-point expansion.", "The strongest bonds, judged by their lengths, form separate C₁₆H₁₃O₄Br groups, and the shortest contact between those is H–O at 2.20 Å. Between atoms other than H it is O–Br at 3.10 Å.", "No moments survive from a start with parallel spins.", "The band gap is indirect, from the zone-boundary point k = (0.5, −0.5, 0) to a point near k = (0.28, −0.28, 0.09). At their nearest, the two edges' k-points lie 0.26 Å⁻¹ apart. The least direct gap lies at a point near k = (−0.37, 0.3, 0.04). Here k is in the reciprocal axes of the conventional cell."]}, "run_times": {"relaxation_and_ground_state": ["The learned potential PET-MAD, first guess at the structure, which DFT may not use (68 atoms): 69 s on 4 vCPUs (AMD EPYC).", "r²SCAN+rVV10 single point, 2 runs (68 atoms, 18 k-points, spin-polarised): 15 to 31 s each on 16 vCPUs.", "r²SCAN+rVV10 relaxation, 4 runs (68 atoms): from 18 s (18 k-points, 2 steps) to 2.0 min (18 k-points, 14 steps) on 16 vCPUs, summing to 3.2 min.", "r²SCAN+rVV10 single point with band energies, 3 runs (68 atoms, 18 k-points): from 20 s (bands at 15 k-points) to 64 s (bands at 95 k-points) on 16 vCPUs (Intel Xeon), summing to 2.0 min.", "Together these used 1.7 vCPU-hours."]}}